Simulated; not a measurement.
{"formula": "Y14ScIn", "space_group": "P4/mmm", "property": "surface energy and work function", "of": {"face": "(1 0 0)", "terminations": ["Y2.5In0.5 (out of Y3In), with 4 Y at 1.79 Å beneath it as cut", "Y0.5In0.5 (out of Y3In), with 4 Y at 1.79 Å beneath it as cut"]}, "method": {"name": "r²SCAN on a slab", "program": "dft", "known_error": "In our r²SCAN tests on four faces of Fe and Ni, work functions were 0.25 to 1.0 eV too low, and Fe's mean surface energy matched measurement; other magnets' are untested."}, "notes": ["The slab was started in the crystal's magnetic order, and no other was tried at the face.", "The surface stress is rough: in our test on one face of a metal, it went from 0.8 to 1.9 N/m with the mesh and the thickness.", "The moments are sizes, for each element's outermost atoms, however deep those lie. Each is within a sphere whose radius is about 0.4 of its atom's shortest bond, so a change in that bond at the face changes the value by that alone.", "The cut shares one plane's atoms unevenly between the two sides, and a face that ends in a whole plane can have very different values.", "The cut breaks 25.2 Y–Y (3.51 to 3.61 Å), 7.0 Y–In (3.51 to 3.56 Å) and 1.4 Y–Sc (3.56 Å) bonds per nm², for the two new faces together.", "The slab's two sides differ, so its energy and stress are their means, and any pair of numbers is in the order of the terminations.", "The slab is bare and stoichiometric. A learned potential (PET-OMat) chose its cut and starting positions, from which r²SCAN relaxed it, with its middle held. A reconstruction may have been missed, and no other thickness was tried.", "The remaining notes are on the crystal's structure and ground state.", "r²SCAN can give a metal moments that are too large, or that the real one lacks, and can choose the wrong order."], "caution": "Some of these results are doubtful; see the notes after them.", "values": {"mean_surface_energy_J_per_m2": 1.06, "work_function_eV": [3.07, 3.2], "mean_tensile_surface_stress_averaged_over_directions_N_per_m": 0.7, "outer_atoms_move_out_from_slab_middle_A": [{"Y": {"least": -0.14, "greatest": 0.0}, "In": -0.46}, {"Y": -0.11, "In": -0.47}], "moment_within_spheres_of_topmost_atoms_μB": [{"Y": 0.07}, {"Y": 0.11}], "their_moment_within_spheres_in_the_crystal_μB": [{"Y": {"least": 0, "greatest": 0.31}}, {"Y": 0.31}]}, "structure": {"cell": {"a": 7.125, "c": 10.036}, "sites": [["Y", "1a", 0, 0, 0], ["Y", "1c", 0.5, 0.5, 0], ["Y", "2e", 0, 0.5, 0.5], ["Y", "2f", 0, 0.5, 0], ["Y", "8r", 0.2493, 0.2493, 0.2571], ["Sc", "1b", 0, 0, 0.5], ["In", "1d", 0.5, 0.5, 0.5]], "relaxed_in": "r²SCAN", "starting_structure": "a calculated one from the Alexandria database", "slab": {"atoms": 64, "thickness_A": 14.2, "surface_cell": {"a": 7.12, "b": 20.07, "gamma": 90.0}}}, "ground_state": {"method": "r²SCAN", "program": "dft", "energy_above_hull_meV_per_atom": 77, "magnetic_order": "antiferromagnetic"}, "notes_on_the_results": {"notes": ["Those differ slightly, which adds to the error of any difference between the runs, and can by itself fail a check.", "Another cut of this face gives 1.07 J/m², as the mean of its two sides."]}, "run_times": {"this_property": ["The learned potential PET-OMat, first guess at the structure, which DFT may not use (32 atoms): 10 s on 4 vCPUs (Intel Xeon).", "The learned potential PET-OMat, screening and relaxations of candidate slabs, 3 runs (at most 96 atoms): from 42 s (1 face) to 1.8 min (8 faces) on 16 vCPUs (AMD EPYC), summing to 3.5 min.", "r²SCAN relaxation in a fixed cell, 5 runs (spin-polarised, cell with vacuum): from 12 min (32 atoms, 36 k-points, 5 steps) to 25 min (64 atoms, 12 k-points, 8 steps) on 16 vCPUs (Intel Xeon), summing to 97 min.", "r²SCAN relaxation in a fixed cell (64 atoms, 12 k-points, spin-polarised, cell with vacuum, 6 steps): 15 min on 32 vCPUs (Intel Xeon).", "r²SCAN single point, 6 runs (spin-polarised): from 7.2 min (32 atoms, 240 k-points) to 35 min (64 atoms, 24 k-points, cell with vacuum) on 16 vCPUs (Intel Xeon), summing to 98 min.", "r²SCAN single point, with its SCF unconverged (32 atoms, 64 k-points, spin-polarised, cell with vacuum): 62 min on 16 vCPUs (Intel Xeon).", "r²SCAN single point, with its SCF unconverged (64 atoms, 24 k-points, spin-polarised, cell with vacuum): 1.7 h on 32 vCPUs (Intel Xeon).", "r²SCAN single point, 2 runs (spin-polarised, cell with vacuum): 91 min (32 atoms, 64 k-points) and 2.4 h (64 atoms, 24 k-points) on 32 vCPUs.", "Together these used 256 vCPU-hours.", "These runs were for 5 cuts of its faces together."]}}